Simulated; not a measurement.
{"material": "amorphous SiO₂/largely crystalline HfO₂ with an oxide layer of 75% Sr and 25% V", "family": "dipole layers between amorphous silica and largely crystalline hafnia", "design": {"dopant": "V", "codopant": "Sr", "share": 75}, "added_cations_1e14_per_cm2": {"Sr": 5.44, "V": 1.81}, "method": "Learned potentials made this structure. NEP89 quenched the two films, and PET-MAD relaxed them, and then, with every mass set to 25 u, melted the middle of the stack at 5000 K, held it at 3200 K for 4.5 ps, cooled it to 1400 K in 9 ps and then to 100 K, and relaxed it. r²SCAN at 500 eV (PAW, Γ point, dipole correction) then relaxed it for up to 12 steps, towards 0.12 eV/Å. Atoms tagged 0 stayed where the potentials put them, and those tagged 2 moved as one body. The undoped stacks' and crystalline oxides' values were calculated beforehand in the DFT code, with the same PAW files. A threshold shift is the vacuum step of a blank, which is the same stack with a layer of HfO₂, less this stack's.", "check_against_measurements": "This method missed its check: for six elements, differences between mean shifts were 0.32 V off, where 0.25 was allowed and predicting no change gives 0.44. That supports a large change's direction, and not its size. The other quantities are unchecked. Measured with Sr alone, in other stacks: the most negative of five caps of unknown dose (Kirsch et al., Applied Physics Letters, 2008), whose shifts were 0.25 to 0.6 V in size (Sivasubramani et al., VLSI Symposium 2007). No measured shift was compared for V.", "limits": "There is no silicon channel, gate metal or fixed charge, and the layer was put at the interface by hand. The potentials have no explicit long-range electrostatics. PET-MAD's energies favour large dipoles more than r²SCAN's do, so it probably exaggerates differences between layers. The slab's free faces can set its gap. The melt's height is fixed by an assumed volume for each oxide, which the added thickness mostly repeats.", "note": "This is one small glass. Its step scatters from glass to glass by 0.6 to 1.2 V, depending on the layer, so only the mean of many is a prediction. A state's shares are as the DFT code divides it among the atoms, and another division would give other shares.", "zero_of_the_shifts": "The blank only adds HfO₂ to HfO₂, which should shift nothing, yet its vacuum step lies 0.26 ± 0.05 V from that of the stack with no layer, for an unknown cause. So the zero of these shifts is unsure by about that much, and those from the blank were mostly more negative than the measured ones.", "threshold_shift_of_all_cells_V": {"mean": -0.966, "standard_error": 0.083, "cells": 128, "mean_from_the_stack_with_no_layer": -0.702}, "r2SCAN": {"vacuum_step_hafnia_less_silica_eV": 0.655, "slab_gap_eV": 2.744, "highest_filled_state_shares": {"Si": 0.0, "O": 0.95, "Hf": 0.05, "Sr": 0.0, "V": 0.0}, "lowest_empty_state_shares": {"Si": 0.0, "O": 0.28, "Hf": 0.04, "Sr": 0.0, "V": 0.68}, "threshold_shift_V": -2.181, "largest_force_left_eV_per_angstrom": 0.119, "dopants": {"Sr": {"effective_coordination_number": 4.9, "oxygen_bond_angstrom": 2.511, "share_of_its_oxygens_on_Si": 0.56, "share_of_its_oxygens_on_Hf": 0.44}, "V": {"effective_coordination_number": 3.92, "oxygen_bond_angstrom": 1.703, "share_of_its_oxygens_on_Si": 0.0, "share_of_its_oxygens_on_Hf": 0.62}}, "Si_O_Si_bridges": 42, "oxygens_on_one_Si": 12, "O_O_bonds": 0}, "structure_from_the_learned_potentials": {"cell_angstrom": [10.5, 10.5, 30.0], "elements": "Si Si O O Si O Si O Si Si O O O O O O Si O O Si O O Si O O O O O Si O O O O Si O O Si Si O O Si O Si Si O O Si Si O O O O O O Si O O O O O O O Si O O Si O Si Si O O Si O O O Hf Hf O Hf Hf O Hf Hf O O O O O O Hf O O O O O O O O O Hf Hf O O O Hf Hf O O O Hf O O O O Hf O Hf O O Hf Hf O Hf Hf Hf Hf O O O O O Hf O Hf O O O O O Hf O O O Hf Sr Sr V Sr O O O O O O Sr O Sr O O V O O Sr", "tags": "1010111100011110001000011011000000011001111000111010100111000110000100011122122211121221221112212221211211121222212111221211212111222211212111221111111111111111111", "positions_angstrom": [[1.654, 4.596, 13.162], [3.743, 7.962, 6.453], [5.86, 4.052, 18.645], [6.683, 7.696, 8.348], [1.921, 6.788, 15.406], [1.292, 7.772, 9.838], [3.515, 10.252, 12.126], [2.758, 5.671, 9.584], [7.82, 4.75, 7.506], [2.595, 2.684, 7.783], [5.491, 1.182, 6.62], [3.21, 4.061, 12.883], [7.814, 5.519, 12.096], [3.657, 0.261, 13.699], [4.185, 0.765, 11.001], [7.615, 5.301, 9.025], [2.109, 6.927, 8.763], [10.08, 1.79, 8.619], [6.416, 10.023, 10.744], [6.416, 6.373, 9.233], [4.412, 10.348, 8.582], [3.906, 3.559, 8.102], [4.159, 0.345, 7.045], [4.586, 8.952, 12.149], [0.376, 1.851, 11.128], [9.396, 4.462, 7.343], [5.225, 1.399, 15.536], [6.262, 10.417, 13.474], [6.806, 7.455, 6.737], [1.114, 6.364, 7.631], [6.284, 1.548, 9.116], [2.072, 2.208, 9.219], [2.573, 7.153, 5.601], [4.028, 4.717, 9.223], [5.128, 5.672, 8.57], [1.369, 8.03, 14.448], [10.426, 8.775, 9.727], [6.64, 1.864, 7.551], [7.368, 5.939, 6.481], [1.877, 5.381, 14.568], [0.004, 1.985, 12.718], [0.61, 0.78, 13.57], [6.172, 9.336, 12.225], [9.496, 8.738, 6.808], [3.752, 9.564, 6.153], [1.523, 3.654, 7.109], [5.033, 0.078, 14.618], [0.743, 1.323, 9.667], [4.616, 4.154, 10.622], [0.493, 5.216, 5.413], [6.005, 6.839, 10.683], [6.892, 3.44, 7.274], [1.086, 5.664, 12.136], [9.544, 8.254, 8.37], [1.056, 6.641, 6.039], [9.579, 8.625, 11.025], [0.711, 10.218, 9.477], [8.916, 2.13, 12.815], [3.296, 7.754, 8.018], [2.926, 1.389, 6.892], [8.011, 1.134, 7.153], [0.713, 3.323, 13.311], [4.708, 4.166, 12.268], [10.473, 7.84, 5.856], [5.292, 7.533, 6.121], [9.605, 1.288, 7.125], [10.063, 10.273, 6.743], [5.312, 0.394, 9.854], [0.107, 3.94, 6.405], [7.954, 8.522, 6.266], [10.096, 2.412, 6.017], [6.548, 6.444, 12.174], [2.718, 4.189, 17.119], [4.34, 9.234, 18.317], [1.915, 4.1, 22.77], [8.634, 0.599, 24.152], [4.332, 0.428, 17.33], [4.633, 7.605, 22.576], [3.388, 0.601, 24.161], [6.049, 2.351, 23.051], [3.498, 7.024, 15.685], [4.834, 7.679, 17.095], [1.439, 10.063, 14.83], [9.885, 4.104, 22.565], [0.31, 2.372, 20.867], [9.884, 0.602, 22.569], [4.684, 2.355, 24.528], [1.39, 7.515, 19.29], [4.634, 0.605, 22.573], [0.801, 5.851, 23.051], [0.666, 2.408, 16.546], [0.424, 0.971, 18.645], [8.229, 3.773, 19.68], [9.882, 7.603, 22.566], [1.914, 7.603, 22.771], [6.009, 6.336, 16.132], [9.932, 2.354, 24.525], [7.492, 9.352, 24.575], [7.491, 5.847, 24.58], [7.006, 9.501, 19.363], [6.048, 9.351, 23.053], [6.612, 7.66, 18.47], [8.098, 0.898, 20.045], [2.241, 2.352, 24.587], [10.284, 7.638, 20.417], [2.009, 5.836, 18.383], [3.54, 1.719, 18.532], [2.242, 9.352, 24.586], [3.898, 6.557, 18.458], [3.386, 7.602, 24.163], [7.163, 0.601, 22.76], [4.634, 4.109, 22.576], [1.914, 0.602, 22.773], [0.725, 9.442, 20.985], [0.801, 2.351, 23.055], [5.834, 2.459, 20.768], [7.19, 5.739, 19.123], [2.874, 4.178, 19.733], [9.933, 9.348, 24.526], [8.637, 7.598, 24.152], [10.001, 0.492, 20.447], [7.49, 2.349, 24.574], [6.996, 2.307, 19.11], [4.72, 4.101, 20.389], [0.8, 9.351, 23.054], [9.996, 4.263, 20.432], [7.164, 4.102, 22.761], [6.26, 0.582, 18.207], [0.674, 5.816, 21.028], [2.649, 0.118, 16.221], [7.16, 7.599, 22.768], [3.386, 4.101, 24.162], [9.932, 5.849, 24.523], [8.637, 4.099, 24.15], [8.253, 5.426, 17.424], [7.057, 4.102, 15.272], [4.683, 5.852, 24.537], [8.839, 6.206, 20.106], [2.24, 5.852, 24.582], [1.941, 2.865, 18.287], [5.961, 9.294, 20.908], [5.871, 5.701, 20.788], [4.685, 9.354, 24.532], [6.046, 5.849, 23.059], [7.67, 3.273, 11.191], [9.658, 7.079, 12.811], [10.156, 1.21, 17.086], [4.503, 4.403, 15.566], [2.11, 9.603, 11.985], [10.291, 10.354, 15.991], [1.129, 6.616, 16.766], [6.931, 7.977, 12.699], [0.523, 4.332, 18.735], [8.562, 1.79, 17.226], [7.611, 1.911, 14.8], [8.988, 9.084, 19.704], [3.566, 8.352, 20.437], [5.172, 5.728, 12.777], [5.78, 3.114, 12.725], [7.581, 5.604, 15.867], [8.548, 6.48, 14.855], [5.08, 9.377, 15.697], [2.766, 7.297, 11.951]]}, "structure_after_r2SCAN": {"cell_angstrom": [10.5, 10.5, 30.0], "elements": "Si Si O O Si O Si O Si Si O O O O O O Si O O Si O O Si O O O O O Si O O O O Si O O Si Si O O Si O Si Si O O Si Si O O O O O O Si O O O O O O O Si O O Si O Si Si O O Si O O O Hf Hf O Hf Hf O Hf Hf O O O O O O Hf O O O O O O O O O Hf Hf O O O Hf Hf O O O Hf O O O O Hf O Hf O O Hf Hf O Hf Hf Hf Hf O O O O O Hf O Hf O O O O O Hf O O O Hf Sr Sr V Sr O O O O O O Sr O Sr O O V O O Sr", "tags": "1010111100011110001000011011000000011001111000111010100111000110000100011122122211121221221112212221211211121222212111221211212111222211212111221111111111111111111", "positions_angstrom": [[1.652, 4.591, 13.159], [3.743, 7.962, 6.453], [5.501, 4.5, 18.659], [6.683, 7.696, 8.348], [1.782, 6.88, 15.37], [1.281, 7.77, 9.823], [3.464, 10.324, 12.038], [2.747, 5.657, 9.559], [7.82, 4.75, 7.506], [2.595, 2.684, 7.783], [5.491, 1.182, 6.62], [3.228, 4.096, 12.913], [7.788, 5.548, 12.072], [3.564, 0.332, 13.592], [4.219, 0.85, 10.974], [7.615, 5.301, 9.025], [2.109, 6.927, 8.763], [10.08, 1.79, 8.619], [6.398, 10.017, 10.734], [6.416, 6.373, 9.233], [4.412, 10.348, 8.582], [3.906, 3.559, 8.102], [4.159, 0.345, 7.045], [4.519, 8.996, 12.1], [0.35, 1.849, 11.126], [9.396, 4.462, 7.343], [5.022, 1.567, 15.408], [6.164, 10.475, 13.456], [6.806, 7.455, 6.737], [1.114, 6.364, 7.631], [6.284, 1.548, 9.116], [2.072, 2.208, 9.219], [2.573, 7.153, 5.601], [4.028, 4.717, 9.223], [5.128, 5.672, 8.57], [1.237, 8.065, 14.319], [10.424, 8.772, 9.731], [6.64, 1.864, 7.551], [7.368, 5.939, 6.481], [1.817, 5.459, 14.539], [-0.017, 1.989, 12.726], [0.482, 0.701, 13.533], [6.102, 9.371, 12.231], [9.496, 8.738, 6.808], [3.752, 9.564, 6.153], [1.523, 3.654, 7.109], [4.895, 0.194, 14.554], [0.741, 1.314, 9.675], [4.604, 4.167, 10.63], [0.493, 5.216, 5.413], [6.0, 6.848, 10.674], [6.892, 3.44, 7.274], [1.043, 5.608, 12.102], [9.544, 8.254, 8.37], [1.056, 6.641, 6.039], [9.59, 8.602, 11.035], [0.674, 10.217, 9.433], [8.91, 2.256, 12.814], [3.296, 7.754, 8.018], [2.926, 1.389, 6.892], [8.011, 1.134, 7.153], [0.801, 3.253, 13.339], [4.718, 4.202, 12.284], [10.473, 7.84, 5.856], [5.292, 7.533, 6.121], [9.605, 1.288, 7.125], [10.063, 10.273, 6.743], [5.315, 0.404, 9.85], [0.107, 3.94, 6.405], [7.954, 8.522, 6.266], [10.096, 2.412, 6.017], [6.524, 6.48, 12.177], [2.386, 4.596, 17.148], [4.286, 9.628, 18.329], [1.571, 4.553, 22.751], [8.291, 1.052, 24.133], [4.122, 0.757, 17.227], [4.289, 8.057, 22.558], [3.044, 1.054, 24.143], [5.705, 2.803, 23.032], [3.331, 7.19, 15.682], [4.618, 7.979, 17.137], [1.157, 10.058, 14.941], [9.542, 4.556, 22.547], [-0.032, 2.792, 20.848], [9.541, 1.055, 22.551], [4.34, 2.807, 24.509], [0.944, 7.974, 19.148], [4.29, 1.058, 22.555], [0.458, 6.304, 23.033], [0.558, 2.559, 16.464], [0.088, 1.33, 18.665], [7.914, 4.16, 19.647], [9.539, 8.055, 22.548], [1.57, 8.056, 22.753], [5.823, 6.668, 16.149], [9.588, 2.806, 24.507], [7.148, 9.805, 24.557], [7.148, 6.3, 24.562], [6.622, 9.933, 19.298], [5.705, 9.804, 23.035], [6.337, 7.998, 18.465], [7.722, 1.312, 20.024], [1.898, 2.804, 24.568], [9.921, 8.086, 20.385], [1.628, 6.225, 18.446], [3.209, 2.054, 18.32], [1.899, 9.804, 24.567], [3.525, 6.988, 18.506], [3.043, 8.054, 24.145], [6.82, 1.054, 22.741], [4.29, 4.561, 22.557], [1.57, 1.054, 22.755], [0.368, 9.871, 20.961], [0.457, 2.804, 23.036], [5.437, 2.912, 20.782], [6.894, 6.129, 19.18], [2.526, 4.542, 19.727], [9.589, 9.8, 24.507], [8.294, 8.05, 24.134], [9.623, 0.916, 20.45], [7.147, 2.801, 24.556], [6.594, 2.744, 19.183], [4.356, 4.58, 20.407], [0.456, 9.803, 23.036], [9.679, 4.685, 20.424], [6.82, 4.554, 22.742], [5.982, 1.091, 18.123], [0.406, 6.255, 20.956], [2.488, 0.144, 16.161], [6.817, 8.052, 22.749], [3.043, 4.554, 24.144], [9.589, 6.301, 24.504], [8.293, 4.551, 24.132], [8.033, 5.853, 17.49], [6.762, 4.302, 15.524], [4.34, 6.305, 24.519], [8.507, 6.585, 20.202], [1.897, 6.304, 24.564], [1.609, 3.237, 18.254], [5.632, 9.75, 20.867], [5.534, 6.159, 20.784], [4.342, 9.806, 24.513], [5.703, 6.302, 23.04], [7.706, 3.331, 11.131], [9.61, 7.056, 12.841], [9.977, 1.405, 17.026], [4.286, 4.701, 15.757], [2.083, 9.706, 11.72], [10.091, 10.405, 16.09], [0.892, 6.864, 16.676], [6.866, 8.016, 12.7], [0.174, 4.691, 18.696], [8.423, 1.994, 16.967], [7.355, 2.229, 14.673], [8.604, 9.499, 19.686], [3.233, 8.83, 20.419], [5.155, 5.766, 12.773], [5.841, 3.172, 12.691], [7.358, 5.849, 15.939], [8.344, 6.538, 14.803], [4.939, 9.555, 15.688], [2.617, 7.404, 12.045]]}, "run_times": ["melt and quench of 2 cells with the learned potential PET-MAD, 64 runs (163 atoms): 2,560 to 5,248 s each on 4 vCPUs (AMD EPYC, Intel Xeon).", "r²SCAN relaxation, 128 runs (163 atoms): 107 to 1,574 s each on 16 vCPUs (AMD EPYC, Intel Xeon).", "HSE06 single point, 4 runs (163 atoms): 439 to 1,027 s each on 16 vCPUs (AMD EPYC, Intel Xeon)."]}